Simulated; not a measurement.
{"formula": "Cu3RuO6", "space_group": "R-3", "property": "plasma frequency and Fermi velocity", "method": {"name": "r²SCAN+U (U = 3 eV on Cu)", "program": "The DFT code and BoltzTraP2 26.3.1", "known_error": "In our tests on 28 metals, its plasma frequencies missed the measured ones by 13% in the median and were mostly too high, most of all in the magnets Fe and FeSn, at 1.7 and 2.6 times the measured."}, "notes": ["BoltzTraP2 interpolated the bands from 1476 irreducible k-points. The sums over the Fermi surface are at 300 K, without spin–orbit coupling. The plasma frequency is Drude's, unscreened. All electrons are taken to have one mean free path λ, which isn't calculated. Correlations that make electrons heavier are left out.", "These figures depend on the U, and this method can leave a real Mott insulator metallic.", "These are the figures of the magnetic order that is given, and can change much with that order.", "The remaining notes are on the crystal's structure and ground state.", "r²SCAN+U can choose the wrong magnetic order, or give one to a crystal that really has none."], "caution": "Some of these results are doubtful; see the notes after them.", "structure": {"cell": {"a": 8.759, "c": 9.282}, "sites": [["Cu", "18f", 0.0319, 0.2858, 0.2017], ["Ru", "3a", 0, 0, 0], ["Ru", "3b", 0, 0, 0.5], ["O", "18f", 0.0118, 0.8215, 0.61], ["O", "18f", 0.0196, 0.8334, 0.123]], "relaxed_in": "r²SCAN+U (U = 3 eV on Cu)", "starting_structure": "a calculated one from the Alexandria database"}, "values": {"plasma_frequency_eV": 0.58, "rms_fermi_velocity_1e5_m_per_s": 0.79, "resistivity_times_mean_free_path_1e-16_ohm_m2": 123, "lowest_plasma_frequency_eV": 0.48, "highest_plasma_frequency_eV": 0.62, "resistivity_times_mean_free_path_along_best_axis_1e-16_ohm_m2": 106, "resistivity_times_mean_free_path_along_worst_axis_1e-16_ohm_m2": 182, "spin_polarisation_of_current_percent": -100}, "ground_state": {"method": "r²SCAN+U", "program": "dft", "energy_above_hull_meV_per_atom": 85, "magnetic_order": "ferrimagnetic"}, "notes_on_the_results": {"notes": ["The plasma frequency is 0.62 eV in the ab plane and 0.48 along c, with a root mean square of 0.58.", "The resistivity times λ is 106 × 10⁻¹⁶ Ω m² in the ab plane and 182 along c, with a harmonic mean of 123.", "The mean plasma frequency is 0.01 eV for the majority spin and 0.58 eV for the minority spin, which add in squares. In these sums the two spins have 0.00 and 0.21 states per eV and atom. With one relaxation time, the current's spin polarisation is 100%, in favour of the minority spin.", "In this method it has few carriers, whose number rests on a slight overlap of the bands, so these figures are only rough.", "The remaining notes are on the crystal's structure and ground state.", "The crystal comes out as a metal with its U, which suits insulators: a U favours moments, and an order of charges or orbitals that would open a gap can be missed.", "The ground state leaves out spin–orbit coupling, which is strong on Ru, and can change or remove the moments, and with them the order and any gap."]}, "run_times": {"this_property": ["r²SCAN+U single point with band energies, 11 runs (20 atoms, 540 k-points, spin-polarised): from 35 s (bands at 59 k-points) to 1.7 min (bands at 320 k-points) on 16 vCPUs (AMD EPYC), summing to 13 min.", "BoltzTraP2, band interpolation and Boltzmann transport, 4 runs (20 atoms): from 3 s (8 bands, 59 irreducible k-points) to 12 s (10 bands, 1,476 irreducible k-points) on 4 vCPUs (AMD EPYC), summing to 22 s.", "Together these used 3.4 vCPU-hours."]}}